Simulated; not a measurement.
{"material": "Zn(0001) on TiSi₂(010) (C49 structure)", "family": "metal films on silicides and a germanide", "design": {"metal": "Zn(0001)", "substrate": "C49-TiSi2(010)"}, "interface": "Zn(0001) on TiSi₂(010) (C49 structure)", "metal_structure": "hcp", "model": "A clean film on a clean face, at 0 K. It is strained to a common cell with at least six of its atoms to a layer, and never to a smaller one or a multiple of that, even where the two lattices match, so it usually meets the face at many different sites. The work of adhesion is the work to part them, or twice the metal's surface energy if that is less. The contact angle follows from it by the Young–Dupré equation.", "method": "r²SCAN+rVV10 with PAW at 450 eV, in the DFT code. The learned potential PET-MAD searched for the face's reconstruction and the film's placing, and DFT relaxed the lowest that it found, with the ceramic's lower half held and the film's outer layers rigid. There is no dipole correction. The metal's surface energy is for the film's own strain, by r²SCAN+rVV10, with its own PAW datasets and a smooth cutoff centred on 360 eV. The crystal was strained in the plane as the film is, and its planes' spacing was relaxed. A slab of eight such planes, with one cell in the plane and so no room to reconstruct, was relaxed along its normal, and counted from that crystal. Left free, its planes had moved sideways by under 0.5 Å. With no strain that method gives 0.58 J/m², against 0.58 at 450 eV in the DFT code. Each material's crystal, the ceramic's surface energy and an insulator's band edges were calculated once beforehand, and aren't among this design's timed runs. The crystals and edges are from the DFT code, and a surface energy whose method isn't given above is from the DFT code.", "check_against_measurements": {"summary": "No measurement of wetting was found for these crystals, so the values are unchecked. On insulating oxides and halides, the same method's changes were 0.73 J/m² off, against 0.84 for predicting none.", "properties": {}}, "caution": "Some of these results are doubtful; see the notes after them.", "work_of_adhesion_J_per_m2": 1.37, "work_to_part_J_per_m2": 2.01, "work_to_part_before_sides_relax_J_per_m2": 2.47, "work_to_part_by_PET_MAD_J_per_m2": 1.72, "given_back_as_sides_relax_J_per_m2": {"film": 0.41, "ceramic": 0.06}, "contact_angle_degrees": 0, "metal_surface_energy_J_per_m2": 0.68, "ceramic_surface_energy_mean_of_both_faces_J_per_m2": 2.02, "first_layer_above_highest_ceramic_atom_angstrom": 1.87, "first_layer_to_nearest_ceramic_atom": {"Zn–Si": {"least_angstrom": 2.49, "mean_angstrom": 2.51, "film_atoms": 12, "film_atoms_near_the_least": 12, "near_means_within_angstrom": 0.35}, "Zn–Ti": {"least_angstrom": 2.91, "mean_angstrom": 2.97, "film_atoms": 12, "film_atoms_near_the_least": 12, "near_means_within_angstrom": 0.35}}, "in_the_top_angstrom_of_a_cell_of_the_bare_face": "1 Si and 1 Ti", "area_angstrom2": 75.3, "film_principal_strains": [0.0623, -0.0049], "angle_as_laid_between_film_shortest_in_plane_bond_and_face_shortest_repeat_degrees": 26.8, "k_mesh": [4, 3, 1], "crystals": ["TiSi₂ is indexed in Cmcm, with a = 3.521 Å, b = 13.469 Å, c = 3.562 Å, as DFT relaxed it. It started from the Materials Project's entry mp-1077503, which PET-MAD relaxed first."], "structure_relaxed_by_PET_MAD": {"cell_angstrom": [[7.043, 3.562, 0.0], [-7.043, 7.125, 0.0], [0.0, 0.0, 31.712]], "elements": ["Si", "Si", "Si", "Si", "Si", "Si", "Ti", "Ti", "Ti", "Ti", "Ti", "Ti", "Si", "Si", "Si", "Si", "Si", "Si", "Si", "Si", "Si", "Si", "Si", "Si", "Ti", "Ti", "Ti", "Ti", "Ti", "Ti", "Si", "Si", "Si", "Si", "Si", "Si", "Si", "Si", "Si", "Si", "Si", "Si", "Ti", "Ti", "Ti", "Ti", "Ti", "Ti", "Si", "Si", "Si", "Si", "Si", "Si", "Si", "Si", "Si", "Si", "Si", "Si", "Ti", "Ti", "Ti", "Ti", "Ti", "Ti", "Si", "Si", "Si", "Si", "Si", "Si", "Zn", "Zn", "Zn", "Zn", "Zn", "Zn", "Zn", "Zn", "Zn", "Zn", "Zn", "Zn", "Zn", "Zn", "Zn", "Zn", "Zn", "Zn", "Zn", "Zn", "Zn", "Zn", "Zn", "Zn", "Zn", "Zn", "Zn", "Zn", "Zn", "Zn", "Zn", "Zn", "Zn", "Zn", "Zn", "Zn", "Zn", "Zn", "Zn", "Zn", "Zn", "Zn", "Zn", "Zn", "Zn", "Zn", "Zn", "Zn"], "positions_angstrom": [[-3.527, 4.448, 5.5], [-3.527, 8.01, 5.5], [-0.005, 0.886, 5.5], [-0.005, 4.448, 5.5], [-0.005, 8.01, 5.5], [3.516, 4.448, 5.5], [-1.765, 6.23, 5.985], [-1.765, 9.792, 5.985], [1.756, 2.667, 5.985], [1.756, 6.23, 5.985], [-5.286, 6.23, 5.985], [-1.765, 2.667, 5.985], [-1.764, 4.451, 7.952], [-1.764, 8.013, 7.952], [-5.285, 8.013, 7.952], [1.758, 4.451, 7.952], [1.758, 8.013, 7.952], [5.279, 4.451, 7.952], [-3.524, 6.232, 7.958], [3.519, 2.67, 7.958], [-0.003, 2.67, 7.958], [-0.003, 6.232, 7.958], [-0.003, 9.795, 7.958], [3.519, 6.232, 7.958], [-3.522, 4.452, 9.954], [-3.522, 8.015, 9.954], [-0.001, 0.89, 9.954], [-0.001, 4.452, 9.954], [-0.001, 8.015, 9.954], [3.52, 4.452, 9.954], [-1.761, 6.234, 10.545], [5.282, 2.672, 10.545], [1.761, 2.672, 10.545], [1.761, 6.234, 10.545], [-5.282, 6.234, 10.545], [-1.761, 2.672, 10.545], [-1.759, 4.452, 12.126], [-1.756, 8.013, 12.131], [1.762, 0.89, 12.126], [1.764, 4.45, 12.132], [1.761, 8.016, 12.132], [5.281, 4.454, 12.132], [-3.517, 6.235, 12.743], [3.524, 2.665, 12.744], [0.001, 2.671, 12.744], [0.004, 6.227, 12.744], [0.002, 9.802, 12.743], [3.524, 6.238, 12.746], [-3.516, 4.46, 14.728], [-3.518, 8.015, 14.729], [-0.0, 0.897, 14.73], [0.002, 4.45, 14.733], [0.005, 8.019, 14.709], [3.521, 4.454, 14.713], [-1.753, 6.23, 14.744], [-1.759, 9.8, 14.74], [1.763, 2.665, 14.744], [1.762, 6.236, 14.742], [-5.282, 6.247, 14.739], [-1.763, 2.68, 14.749], [-1.75, 4.455, 16.762], [-1.751, 7.991, 16.698], [-5.291, 8.017, 16.755], [1.758, 4.417, 16.704], [1.768, 8.051, 16.691], [5.277, 4.473, 16.704], [-3.512, 6.244, 17.341], [3.562, 2.683, 17.314], [-0.012, 2.661, 17.398], [0.064, 6.251, 17.311], [-0.041, 9.786, 17.297], [3.472, 6.218, 17.307], [-0.156, 11.511, 19.204], [1.834, 13.359, 19.183], [0.079, 15.181, 19.176], [-3.583, 15.143, 19.104], [-5.357, 16.937, 19.154], [4.417, 14.364, 19.479], [2.499, 15.986, 19.474], [-1.651, 16.981, 19.169], [-3.454, 18.728, 19.105], [5.16, 16.906, 19.177], [0.963, 17.999, 19.405], [-1.015, 19.548, 19.409], [1.243, 11.409, 21.423], [3.533, 12.587, 21.542], [1.141, 14.087, 21.567], [-1.206, 15.506, 21.448], [-3.501, 16.997, 21.258], [5.895, 13.763, 21.619], [3.53, 15.235, 21.713], [1.182, 16.697, 21.64], [-1.146, 18.14, 21.601], [-1.127, 12.847, 21.593], [-3.495, 14.3, 21.57], [1.187, 19.405, 21.59], [-0.367, 11.449, 23.841], [1.981, 12.636, 23.841], [-0.367, 14.12, 23.841], [-2.714, 15.605, 23.841], [-5.062, 17.089, 23.841], [4.328, 13.824, 23.841], [1.981, 15.308, 23.841], [-0.367, 16.792, 23.841], [-2.714, 18.276, 23.841], [4.328, 16.495, 23.841], [1.981, 17.98, 23.841], [-0.367, 19.464, 23.841], [1.198, 11.35, 26.212], [3.546, 12.537, 26.212], [1.198, 14.021, 26.212], [-1.15, 15.506, 26.212], [-3.497, 16.99, 26.212], [5.893, 13.725, 26.212], [3.546, 15.209, 26.212], [1.198, 16.693, 26.212], [-1.15, 18.178, 26.212], [-1.15, 12.834, 26.212], [-3.497, 14.318, 26.212], [1.198, 19.365, 26.212]]}, "structure_relaxed_by_DFT": {"cell_angstrom": [[7.043, 3.562, 0.0], [-7.043, 7.125, 0.0], [0.0, 0.0, 31.712]], "elements": ["Si", "Si", "Si", "Si", "Si", "Si", "Ti", "Ti", "Ti", "Ti", "Ti", "Ti", "Si", "Si", "Si", "Si", "Si", "Si", "Si", "Si", "Si", "Si", "Si", "Si", "Ti", "Ti", "Ti", "Ti", "Ti", "Ti", "Si", "Si", "Si", "Si", "Si", "Si", "Si", "Si", "Si", "Si", "Si", "Si", "Ti", "Ti", "Ti", "Ti", "Ti", "Ti", "Si", "Si", "Si", "Si", "Si", "Si", "Si", "Si", "Si", "Si", "Si", "Si", "Ti", "Ti", "Ti", "Ti", "Ti", "Ti", "Si", "Si", "Si", "Si", "Si", "Si", "Zn", "Zn", "Zn", "Zn", "Zn", "Zn", "Zn", "Zn", "Zn", "Zn", "Zn", "Zn", "Zn", "Zn", "Zn", "Zn", "Zn", "Zn", "Zn", "Zn", "Zn", "Zn", "Zn", "Zn", "Zn", "Zn", "Zn", "Zn", "Zn", "Zn", "Zn", "Zn", "Zn", "Zn", "Zn", "Zn", "Zn", "Zn", "Zn", "Zn", "Zn", "Zn", "Zn", "Zn", "Zn", "Zn", "Zn", "Zn"], "positions_angstrom": [[-3.527, 4.448, 5.5], [-3.527, 8.01, 5.5], [-0.005, 0.886, 5.5], [-0.005, 4.448, 5.5], [-0.005, 8.01, 5.5], [3.516, 4.448, 5.5], [-1.765, 6.23, 5.985], [-1.765, 9.792, 5.985], [1.756, 2.667, 5.985], [1.756, 6.23, 5.985], [-5.286, 6.23, 5.985], [-1.765, 2.667, 5.985], [-1.764, 4.451, 7.952], [-1.764, 8.013, 7.952], [-5.285, 8.013, 7.952], [1.758, 4.451, 7.952], [1.758, 8.013, 7.952], [5.279, 4.451, 7.952], [-3.524, 6.232, 7.958], [3.519, 2.67, 7.958], [-0.003, 2.67, 7.958], [-0.003, 6.232, 7.958], [-0.003, 9.795, 7.958], [3.519, 6.232, 7.958], [-3.522, 4.452, 9.954], [-3.522, 8.015, 9.954], [-0.001, 0.89, 9.954], [-0.001, 4.452, 9.954], [-0.001, 8.015, 9.954], [3.52, 4.452, 9.954], [-1.761, 6.234, 10.545], [5.282, 2.672, 10.545], [1.761, 2.672, 10.545], [1.761, 6.234, 10.545], [-5.282, 6.234, 10.545], [-1.761, 2.672, 10.545], [-1.763, 4.453, 12.134], [-1.766, 8.016, 12.138], [1.757, 0.891, 12.135], [1.754, 4.453, 12.139], [1.76, 8.015, 12.139], [5.28, 4.453, 12.138], [-3.523, 6.235, 12.73], [3.513, 2.673, 12.721], [-0.006, 2.671, 12.732], [-0.007, 6.235, 12.721], [-0.002, 9.797, 12.719], [3.522, 6.234, 12.722], [-3.52, 4.45, 14.74], [-3.532, 8.023, 14.738], [-0.007, 0.887, 14.745], [-0.008, 4.457, 14.745], [-0.002, 8.018, 14.729], [3.512, 4.453, 14.734], [-1.76, 6.234, 14.749], [-1.768, 9.799, 14.732], [1.755, 2.668, 14.749], [1.757, 6.235, 14.734], [-5.29, 6.241, 14.742], [-1.771, 2.674, 14.756], [-1.751, 4.458, 16.766], [-1.771, 8.011, 16.684], [-5.306, 8.012, 16.754], [1.74, 4.436, 16.693], [1.772, 8.041, 16.68], [5.271, 4.457, 16.7], [-3.516, 6.248, 17.324], [3.546, 2.698, 17.326], [-0.022, 2.66, 17.37], [0.054, 6.272, 17.313], [-0.049, 9.768, 17.306], [3.457, 6.201, 17.34], [-0.162, 11.49, 19.176], [1.806, 13.325, 19.154], [0.093, 15.197, 19.156], [-3.555, 15.15, 19.07], [-5.359, 16.907, 19.159], [4.452, 14.296, 19.487], [2.523, 15.892, 19.472], [-1.655, 16.985, 19.15], [-3.448, 18.727, 19.079], [5.159, 16.882, 19.151], [1.035, 17.938, 19.38], [-0.973, 19.483, 19.398], [1.249, 11.406, 21.399], [3.545, 12.582, 21.494], [1.146, 14.071, 21.541], [-1.194, 15.472, 21.444], [-3.496, 16.977, 21.298], [5.921, 13.736, 21.589], [3.542, 15.199, 21.698], [1.192, 16.662, 21.613], [-1.128, 18.112, 21.564], [-1.124, 12.811, 21.556], [-3.478, 14.252, 21.505], [1.186, 19.371, 21.548], [-0.374, 11.476, 23.734], [1.973, 12.663, 23.734], [-0.374, 14.147, 23.734], [-2.722, 15.632, 23.734], [-5.07, 17.116, 23.734], [4.321, 13.85, 23.734], [1.973, 15.335, 23.734], [-0.374, 16.819, 23.734], [-2.722, 18.304, 23.734], [4.321, 16.522, 23.734], [1.973, 18.007, 23.734], [-0.374, 19.491, 23.734], [1.19, 11.377, 26.104], [3.538, 12.564, 26.104], [1.19, 14.048, 26.104], [-1.157, 15.533, 26.104], [-3.505, 17.017, 26.104], [5.886, 13.752, 26.104], [3.538, 15.236, 26.104], [1.19, 16.72, 26.104], [-1.157, 18.204, 26.104], [-1.157, 12.861, 26.104], [-3.505, 14.345, 26.104], [1.19, 19.392, 26.104]]}, "work_of_adhesion_is_capped": "The calculated work to part is larger than the metal's own work of cohesion, so the work of adhesion is the latter. The work to part is the interface's, and a margin of under about 0.1 J/m² doesn't settle which would break first.", "notes_on_the_results": {"warnings": ["The first layer's atoms have moved sideways against one another by 0.8 Å in rms, so that layer has turned or rearranged under the rest of the film, and the results are for that structure. In PET-MAD this placing takes 1.72 J/m² to part, against a median of 1.71 for all 16.", "To fit the cell, the film's area is enlarged by over 5%. The metal's surface energy is that strained film's. The comparison with measurements used unstrained ones, so it doesn't test this one.", "The work to part, the contact angle and any cap on the work of adhesion are the strained film's too. A thick film or a drop would shed the strain, and its values would need a less strained cell."]}, "run_times": ["search of a film's placings with PET-MAD (120 atoms): 134 s on 16 vCPUs (AMD EPYC).", "r²SCAN+rVV10 relaxation of a slab, 5 runs (48 to 120 atoms): 45 to 596 s each on 16 vCPUs (AMD EPYC, Intel Xeon).", "r²SCAN+rVV10 relaxation of a metal's crystal and slab, 4 runs (2 to 8 atoms): 11 to 116 s each on 16 vCPUs (AMD EPYC, Intel Xeon)."]}